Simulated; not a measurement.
{"formula": "Rh2O3", "space_group": "Pbca", "property": "elastic stiffness", "method": {"name": "r²SCAN, from the stresses under strains of about 1% with the atoms relaxed, at 0 K", "program": "dft", "known_error": "In our tests of r²SCAN on semiconductors and insulators without moments, the bulk modulus was typically 6% from the measured one (167 crystals), and the shear modulus 4%, mostly too high (57)."}, "notes": ["The constants are the independent ones, in Voigt's notation, with x along a and y in the plane of a and b.", "The first three moduli are a polycrystal's, as Hill's means of Reuss's and Voigt's bounds, and they give the sound speeds and the Debye temperature. The hydrostatic bulk modulus is a single crystal's, in the limit of zero pressure. The minimum conductivity is Cahill's estimate of what vibrations alone would carry in the same solid fully disordered, at high temperature, and isn't the crystal's.", "An elastically stable crystal can still have unstable vibrations."], "caution": "The crystal's structure or ground state is in some doubt; see the notes after the results.", "structure": {"cell": {"a": 5.159, "b": 5.452, "c": 14.738}, "sites": [["Rh", "8c", 0.0008, 0.1795, 0.0758], ["Rh", "8c", 0.0008, 0.25, 0.8217], ["O", "8c", 0.1431, 0.1108, 0.2028], ["O", "8c", 0.1509, 0.6589, 0.5522], ["O", "8c", 0.1993, 0.533, 0.8756]], "relaxed_in": "r²SCAN", "starting_structure": "a calculated one from the Materials Project"}, "values": {"bulk_modulus_GPa": 258, "shear_modulus_GPa": 117, "young_modulus_GPa": 305, "poisson_ratio": 0.3, "elastically_stable": true, "elastic_constants_GPa": {"C11": 405, "C12": 218, "C13": 172, "C22": 403, "C23": 144, "C33": 445, "C44": 98.0, "C55": 105, "C66": 158}, "density_g_per_cm3": 8.13, "hydrostatic_bulk_modulus_GPa": 257, "bulk_modulus_bounds_GPa": [257, 258], "shear_modulus_bounds_GPa": [114, 120], "universal_anisotropy_index": 0.26, "bulk_over_shear_modulus": 2.2, "young_moduli_along_x_y_z_GPa": [265, 279, 363], "linear_compressibilities_along_x_y_z_per_TPa": [1.15, 1.37, 1.36], "longitudinal_sound_speed_km_per_s": 7.13, "transverse_sound_speed_km_per_s": 3.8, "mean_sound_speed_km_per_s": 4.24, "debye_temperature_K": 579, "minimum_lattice_thermal_conductivity_W_per_m_K": 1.7}, "measured": ["Measured: density 8.19 g/cm³ (III, orthorhombic, X-ray density, metastable at room temperature, X-ray diffraction)."], "ground_state": {"method": "r²SCAN", "program": "dft", "energy_above_hull_meV_per_atom": 0, "magnetic_order": "none"}, "notes_on_the_results": {"notes": ["The remaining notes are on the crystal's structure and ground state.", "In our tests on compounds of Rh, Ir, Pd, Pt or Au with oxygen or a halogen, so narrow a gap in r²SCAN was typically 45 to 65% narrower than HSE06's, which may itself be too wide."]}, "run_times": {"this_property": ["r²SCAN relaxation in a fixed cell for the elastic constants, 7 runs (40 atoms, 120 k-points): from 14 s (1 step) to 73 s (5 steps) on 16 vCPUs (AMD EPYC), summing to 5.1 min."]}}